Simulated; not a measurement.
{"formula": "AgHg2GaTe4", "space_group": "I-42m", "property": "effective masses", "method": {"name": "r²SCAN+rVV10 without spin–orbit coupling or phonons, as the bare bands' conductivity masses, averaged over each edge's carriers at 300 K", "program": "The DFT code and BoltzTraP2 26.3.1"}, "notes": ["A carrier's mass is the harmonic mean over directions.", "The distance to the next band is the least at one k-point, among the states within 0.1 eV of the edge.", "A density-of-states mass gives the effective density of states at 300 K, and can lie under the conductivity mass where a band isn't parabolic.", "Spin–orbit coupling on its heavy atoms can change the masses markedly.", "The remaining notes are on the crystal's structure and ground state.", "r²SCAN+rVV10 puts Cu's and Ag's filled d levels too high, so such a compound's gap is typically 0.6 to 1.1 eV too narrow, and can close.", "With spin–orbit coupling a gap in r²SCAN+rVV10 is usually too narrow, so it needn't be nearer the real one than the gap without."], "caution": "Some of these results are doubtful; see the notes after them.", "structure": {"cell": {"a": 6.421, "c": 12.569}, "sites": [["Ag", "2a", 0, 0, 0], ["Hg", "4d", 0, 0.5, 0.25], ["Ga", "2b", 0, 0, 0.5], ["Te", "8i", 0.2406, 0.2406, 0.383]], "relaxed_in": "r²SCAN+rVV10", "starting_structure": "a calculated one, made by putting other elements into a structure from the Materials Project or the Crystallography Open Database and relaxing it with the learned potential PET-OMat"}, "values": {"electron_mass_mₑ": 0.03, "electron_density_of_states_mass_mₑ": 0.025, "effective_density_of_conduction_states_at_300_K_per_cm3": 9.7e+16, "conduction_bottom_at": "Γ", "distance_to_the_next_conduction_band_eV": 1.9, "hole_mass_mₑ": 0.55, "hole_masses_by_direction_mₑ": {"in the ab plane": 0.56, "along c": 0.52}, "hole_density_of_states_mass_mₑ": 1.1, "effective_density_of_valence_states_at_300_K_per_cm3": 3e+19, "valence_top_at": "Γ", "distance_to_the_next_valence_band_eV": 0.0}, "ground_state": {"method": "r²SCAN+rVV10", "program": "dft", "energy_above_hull_meV_per_atom": 3, "magnetic_order": "none"}, "notes_on_the_results": {"notes": ["Spin–orbit coupling may invert these bands, which would make these masses false.", "The gap of these bands, 0.17 eV, is well under HSE06's with spin–orbit coupling, 0.33, so a light band's mass is probably too light."], "on_the_method": {"known_error": "Spin–orbit coupling takes much of this crystal's gap, so these masses can be far off, which our tests don't cover."}}, "run_times": {"this_property": ["r²SCAN+rVV10 single point with band energies (8 atoms, 5×5×5 k-mesh, bands at 27 k-points): 22 s on 4 vCPUs (AMD EPYC).", "r²SCAN+rVV10 single point with band energies, 5 runs (8 atoms, 5×5×5 k-mesh): from 13 s (bands at 108 k-points) to 23 s (bands at 320 k-points) on 16 vCPUs (AMD EPYC), summing to 86 s.", "BoltzTraP2, band interpolation and Boltzmann transport (8 atoms, 4 bands, 608 irreducible k-points): 18 s on 4 vCPUs (AMD EPYC).", "Together these used 26 vCPU-minutes."]}}